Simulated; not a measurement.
{"series": "Permittivity and gap: rutile TiO₂ with n times 1 Zr for Ti, with its cations in a quasi-random order, stress-free", "what_changes": "the share", "about": "These values are gathered from the members' own records, and the series may have further members that aren't given here. A pair of members is compared in the methods that have both. The methods disagree on it if two put it in opposite orders, each by more than any stated margin, and it's otherwise too close to tell if one is within that margin. Signs are counted likewise. A percentage is null where the mean size is within the margin. Agreement between methods doesn't show that they're right.", "quantities": [{"quantity": "1000 over the mean static permittivity"}, {"quantity": "the permittivity between fields of ±1 MV/cm along the most polarisable axis", "methods_and_checks": [{"for": ["n = 0"], "about": "DFT in VASP at 0 K, in small ordered cells, from structures that the learned potential PET-MAD proposed. Each functional has its own relaxations. Of the checks against measurements that bear on such cells, r²SCAN+rVV10 passed none and missed 1, as the members' records say."}, {"for": ["n = 1 in 16 formula units, Ti₁₅ZrO₃₂", "n = 1 in 8 formula units, Ti₇ZrO₁₆", "n = 2 in 8 formula units, Ti₆Zr₂O₁₆", "n = 3 in 8 formula units, Ti₅Zr₃O₁₆", "n = 4 in 8 formula units, Ti₄Zr₄O₁₆", "n = 5 in 8 formula units, Ti₃Zr₅O₁₆", "n = 6 in 8 formula units, Ti₂Zr₆O₁₆"], "about": "DFT in VASP at 0 K, in small ordered cells, from structures that the learned potential PET-MAD proposed. Each functional has its own relaxations. Of the checks against measurements that bear on such cells, r²SCAN+rVV10 passed none and missed 1, as the members' records say. A doped cell is one arrangement in one shape of cell, either of which can decide the sign of a change."}], "members": [{"member": "n = 0", "note": "Its own record lists a doubt.", "PBEsol": 415.0, "LDA": 272.0}, {"member": "n = 1 in 16 formula units, Ti₁₅ZrO₃₂", "note": "Its own record lists a doubt.", "PBEsol": 287.0, "LDA": 197.0}, {"member": "n = 1 in 8 formula units, Ti₇ZrO₁₆", "PBEsol": 250.0, "LDA": 202.0}, {"member": "n = 2 in 8 formula units, Ti₆Zr₂O₁₆", "note": "As the cell repeats, its added Zr atoms form endless rows of sites under 4.7 Å apart. The field switches it in every functional. Its own record lists a doubt.", "PBEsol": 296.0, "LDA": 232.0}, {"member": "n = 3 in 8 formula units, Ti₅Zr₃O₁₆", "note": "As the cell repeats, its added Zr atoms form endless rows of sites under 4.7 Å apart. Its own record lists a doubt.", "PBEsol": 99.1, "LDA": 88.9}, {"member": "n = 4 in 8 formula units, Ti₄Zr₄O₁₆", "note": "As the cell repeats, its added Zr atoms form an endless network of sites under 4.7 Å apart. Its own record lists a doubt.", "PBEsol": 155.0, "LDA": 116.0}, {"member": "n = 5 in 8 formula units, Ti₃Zr₅O₁₆", "note": "As the cell repeats, its remaining Ti atoms form endless rows of sites under 4.7 Å apart. Its own record lists a doubt.", "PBEsol": 59.0, "LDA": 52.8}, {"member": "n = 6 in 8 formula units, Ti₂Zr₆O₁₆", "note": "As the cell repeats, its remaining Ti atoms form endless rows of sites under 4.7 Å apart. Its own record lists a doubt.", "PBEsol": 50.7, "LDA": 47.8}], "agreement": {"margin": 8.2, "all methods": {"on_each_member's_sign": {"agree": 8, "disagree": 0}, "on_each_pair's_order": {"agree": 26, "disagree": 0, "too_close_to_tell": 2}}}}, {"quantity": "the gap, in eV", "methods_and_checks": [{"for": ["n = 0"], "about": "DFT in VASP at 0 K, in small ordered cells, from structures that the learned potential PET-MAD proposed. Each functional has its own relaxations, but for the hybrids and any G₀W₀, which are on the r²SCAN+rVV10 structures. Of the checks against measurements that bear on such cells, HSE06 passed 1 and missed none, as the members' records say."}, {"for": ["n = 1 in 16 formula units, Ti₁₅ZrO₃₂", "n = 1 in 8 formula units, Ti₇ZrO₁₆", "n = 2 in 8 formula units, Ti₆Zr₂O₁₆", "n = 3 in 8 formula units, Ti₅Zr₃O₁₆", "n = 4 in 8 formula units, Ti₄Zr₄O₁₆", "n = 5 in 8 formula units, Ti₃Zr₅O₁₆", "n = 6 in 8 formula units, Ti₂Zr₆O₁₆"], "about": "DFT in VASP at 0 K, in small ordered cells, from structures that the learned potential PET-MAD proposed. Each functional has its own relaxations, but for the hybrids and any G₀W₀, which are on the r²SCAN+rVV10 structures. Of the checks against measurements that bear on such cells, HSE06 passed 1 and missed none, as the members' records say. A doped cell is one arrangement in one shape of cell, either of which can decide the sign of a change."}], "members": [{"member": "n = 0", "note": "Its own record lists a doubt.", "PBEsol": 1.87, "LDA": 1.84, "HSE06": 3.4, "dielectric-dependent hybrid": 3.0, "G₀W₀": 3.56}, {"member": "n = 1 in 16 formula units, Ti₁₅ZrO₃₂", "note": "Its own record lists a doubt.", "PBEsol": 1.91, "LDA": 1.87, "HSE06": 3.41, "dielectric-dependent hybrid": 3.04}, {"member": "n = 1 in 8 formula units, Ti₇ZrO₁₆", "PBEsol": 1.99, "LDA": 1.94, "HSE06": 3.53, "dielectric-dependent hybrid": 3.23}, {"member": "n = 2 in 8 formula units, Ti₆Zr₂O₁₆", "note": "As the cell repeats, its added Zr atoms form endless rows of sites under 4.7 Å apart. Its own record lists a doubt.", "PBEsol": 2.18, "LDA": 2.09, "HSE06": 3.72, "dielectric-dependent hybrid": 3.48}, {"member": "n = 3 in 8 formula units, Ti₅Zr₃O₁₆", "note": "As the cell repeats, its added Zr atoms form endless rows of sites under 4.7 Å apart. Its own record lists a doubt.", "PBEsol": 2.27, "LDA": 2.16, "HSE06": 3.79, "dielectric-dependent hybrid": 3.63}, {"member": "n = 4 in 8 formula units, Ti₄Zr₄O₁₆", "note": "As the cell repeats, its added Zr atoms form an endless network of sites under 4.7 Å apart. Its own record lists a doubt.", "PBEsol": 2.31, "LDA": 2.25, "HSE06": 3.85, "dielectric-dependent hybrid": 3.76}, {"member": "n = 5 in 8 formula units, Ti₃Zr₅O₁₆", "note": "As the cell repeats, its remaining Ti atoms form endless rows of sites under 4.7 Å apart. Its own record lists a doubt.", "PBEsol": 2.6, "LDA": 2.52, "HSE06": 4.15, "dielectric-dependent hybrid": 4.15}, {"member": "n = 6 in 8 formula units, Ti₂Zr₆O₁₆", "note": "As the cell repeats, its remaining Ti atoms form endless rows of sites under 4.7 Å apart. Its own record lists a doubt.", "PBEsol": 2.74, "LDA": 2.69, "HSE06": 4.34, "dielectric-dependent hybrid": 4.41}], "agreement": {"margin": 0.02, "all methods": {"on_each_member's_sign": {"agree": 8, "disagree": 0}, "on_each_pair's_order": {"agree": 27, "disagree": 0, "too_close_to_tell": 1}}}}]}